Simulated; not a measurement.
{"material": "amorphous SiO₂/largely crystalline HfO₂ with an oxide layer of 75% Sn and 25% Mg", "family": "dipole layers between amorphous silica and largely crystalline hafnia", "design": {"dopant": "Sn", "codopant": "Mg", "share": 25}, "added_cations_1e14_per_cm2": {"Mg": 1.81, "Sn": 5.44}, "method": "Learned potentials made this structure. NEP89 quenched the two films, and PET-MAD relaxed them, and then, with every mass set to 25 u, melted the middle of the stack at 5000 K, held it at 3200 K for 4.5 ps, cooled it to 1400 K in 9 ps and then to 100 K, and relaxed it. r²SCAN at 500 eV (PAW, Γ point, dipole correction) then relaxed it for up to 12 steps, towards 0.12 eV/Å. Atoms tagged 0 stayed where the potentials put them, and those tagged 2 moved as one body. The undoped stacks' and crystalline oxides' values were calculated beforehand in the DFT code, with the same PAW files. A threshold shift is the vacuum step of a blank, which is the same stack with a layer of HfO₂, less this stack's.", "check_against_measurements": "This method missed its check: for six elements, differences between mean shifts were 0.32 V off, where 0.25 was allowed and predicting no change gives 0.44. That supports a large change's direction, and not its size. The other quantities are unchecked. No measured shift was compared for Sn.", "limits": "There is no silicon channel, gate metal or fixed charge, and the layer was put at the interface by hand. The potentials have no explicit long-range electrostatics. PET-MAD's energies favour large dipoles more than r²SCAN's do, so it probably exaggerates differences between layers. The slab's free faces can set its gap. The melt's height is fixed by an assumed volume for each oxide, which the added thickness mostly repeats.", "note": "This is one small glass. Its step scatters from glass to glass by 0.6 to 1.2 V, depending on the layer, so only the mean of many is a prediction. A state's shares are as the DFT code divides it among the atoms, and another division would give other shares.", "zero_of_the_shifts": "The blank only adds HfO₂ to HfO₂, which should shift nothing, yet its vacuum step lies 0.26 ± 0.05 V from that of the stack with no layer, for an unknown cause. So the zero of these shifts is unsure by about that much, and those from the blank were mostly more negative than the measured ones. This layer's mean shift is negative from the blank and positive from the stack with no layer, so the calculation doesn't show which way it moves a threshold.", "threshold_shift_of_all_cells_V": {"mean": -0.098, "standard_error": 0.077, "cells": 116, "mean_from_the_stack_with_no_layer": 0.179}, "r2SCAN": {"vacuum_step_hafnia_less_silica_eV": -0.93, "slab_gap_eV": 2.187, "highest_filled_state_shares": {"O": 0.96, "Si": 0.0, "Hf": 0.04, "Sn": 0.0, "Mg": 0.0}, "lowest_empty_state_shares": {"O": 0.58, "Si": 0.03, "Hf": 0.04, "Sn": 0.35, "Mg": 0.01}, "threshold_shift_V": -0.485, "largest_force_left_eV_per_angstrom": 0.111, "dopants": {"Mg": {"effective_coordination_number": 4.08, "oxygen_bond_angstrom": 1.981, "share_of_its_oxygens_on_Si": 0.44, "share_of_its_oxygens_on_Hf": 0.44}, "Sn": {"effective_coordination_number": 4.78, "oxygen_bond_angstrom": 2.02, "share_of_its_oxygens_on_Si": 0.36, "share_of_its_oxygens_on_Hf": 0.55}}, "Si_O_Si_bridges": 43, "oxygens_on_one_Si": 11, "O_O_bonds": 0}, "structure_from_the_learned_potentials": {"cell_angstrom": [10.5, 10.5, 29.0], "elements": "O O O O O Si Si O Si Si Si O Si Si O O O Si O Si Si O O Si Si Si O O O O O Si O O O O O O O O Si O O O Si O O O O O O O O Si O O O Si Si O Si Si Si O Si O Si O O O O O Hf O O O Hf O Hf O O O O O O O Hf O O O Hf Hf O O O O Hf O O O O O O Hf Hf O Hf O Hf O O Hf O O Hf Hf O O Hf O Hf O Hf O Hf O Hf O O Hf O Hf O O Hf O O O O O O O Hf Hf Sn Sn O O Sn Sn O O O O Sn O O O Sn O Mg O O O Mg O", "tags": "1010110000001111001011010011000100110011101000010101110010110100101101102112222212121122122122212121111111122221112221122112111222121212212112111111111111111111111111", "positions_angstrom": [[9.167, 7.547, 10.792], [6.463, 9.793, 5.214], [7.655, 5.727, 12.223], [7.145, 3.904, 5.594], [6.043, 1.96, 13.192], [9.182, 0.914, 8.909], [5.062, 9.721, 6.052], [4.737, 3.018, 6.138], [2.286, 0.317, 6.131], [1.471, 7.931, 7.4], [6.609, 5.971, 8.487], [3.157, 4.156, 7.868], [3.448, 4.602, 11.737], [9.042, 5.992, 11.328], [1.549, 8.144, 9.053], [5.825, 10.15, 12.43], [5.326, 6.929, 8.112], [5.747, 4.28, 6.329], [2.839, 3.28, 12.36], [3.699, 2.698, 7.327], [9.702, 9.07, 11.029], [4.459, 1.38, 11.065], [3.79, 0.089, 5.495], [4.853, 1.031, 12.611], [8.681, 3.822, 6.162], [6.807, 9.943, 8.481], [9.514, 10.082, 9.789], [3.242, 8.358, 11.348], [4.597, 8.189, 5.942], [6.177, 4.528, 7.88], [0.676, 4.201, 8.506], [3.539, 1.393, 9.75], [8.748, 3.639, 7.782], [8.982, 10.395, 5.274], [9.032, 9.669, 12.409], [6.657, 5.996, 10.056], [1.889, 9.407, 6.843], [8.011, 6.479, 7.766], [9.682, 2.26, 9.682], [7.563, 0.895, 8.761], [2.158, 3.969, 9.138], [4.516, 2.015, 8.546], [1.686, 4.049, 18.038], [9.978, 0.842, 7.491], [9.97, 1.032, 5.875], [5.452, 10.163, 7.591], [8.366, 7.775, 5.451], [2.284, 2.443, 9.738], [2.732, 6.909, 7.148], [1.102, 9.349, 15.984], [0.962, 0.732, 5.267], [4.271, 8.284, 13.91], [2.847, 10.376, 9.733], [2.093, 9.032, 10.3], [9.45, 2.54, 5.515], [2.49, 1.681, 7.005], [3.533, 0.842, 13.515], [7.912, 9.303, 5.792], [3.432, 7.446, 12.77], [6.556, 9.158, 9.809], [9.066, 6.73, 6.506], [6.143, 5.797, 11.568], [4.341, 6.862, 6.803], [4.889, 5.607, 5.898], [5.178, 7.832, 15.201], [9.337, 5.275, 5.824], [9.693, 3.773, 9.078], [5.088, 4.552, 11.648], [0.046, 7.358, 6.836], [2.706, 4.939, 10.322], [9.178, 4.897, 10.123], [7.828, 9.237, 7.426], [9.62, 9.455, 22.246], [9.723, 4.348, 17.943], [8.568, 0.542, 14.457], [0.233, 0.705, 21.967], [6.952, 7.705, 23.337], [5.8, 2.455, 23.777], [4.361, 2.453, 22.257], [2.992, 9.446, 23.719], [1.164, 0.806, 18.105], [0.548, 5.955, 23.783], [4.282, 2.494, 20.078], [5.801, 5.958, 23.777], [8.708, 2.73, 15.829], [9.553, 2.395, 20.154], [6.952, 4.206, 23.343], [2.991, 5.95, 23.731], [9.075, 9.55, 16.352], [0.234, 4.203, 21.97], [9.617, 2.455, 22.249], [2.73, 7.551, 19.726], [2.955, 0.703, 21.772], [5.481, 4.203, 21.961], [2.992, 2.446, 23.736], [3.215, 3.258, 15.372], [9.619, 5.955, 22.246], [7.63, 5.775, 16.624], [0.548, 2.452, 23.786], [6.167, 0.644, 16.951], [7.269, 2.811, 18.711], [2.464, 7.168, 17.739], [6.242, 0.507, 19.441], [5.383, 2.167, 18.28], [0.661, 5.861, 17.877], [1.732, 2.419, 19.973], [10.088, 9.534, 14.608], [5.482, 7.701, 21.951], [4.363, 5.951, 22.256], [2.958, 7.691, 21.771], [8.239, 2.459, 23.715], [4.465, 4.433, 16.183], [4.616, 6.312, 15.488], [1.943, 7.688, 13.757], [1.7, 7.7, 23.356], [1.699, 4.2, 23.362], [8.208, 4.205, 21.758], [6.064, 3.357, 16.403], [5.394, 9.681, 18.116], [8.208, 0.709, 21.757], [6.949, 0.706, 23.34], [4.31, 4.029, 18.09], [10.383, 9.668, 18.159], [8.239, 9.456, 23.707], [2.975, 4.137, 19.663], [9.218, 1.035, 17.931], [8.161, 0.972, 19.687], [2.956, 4.193, 21.778], [0.549, 9.453, 23.784], [4.365, 9.451, 22.249], [4.345, 8.684, 16.379], [1.701, 0.701, 23.358], [6.882, 8.396, 17.942], [0.236, 7.706, 21.962], [0.278, 2.574, 18.589], [5.801, 9.455, 23.77], [8.24, 5.959, 23.709], [9.319, 9.781, 19.856], [8.21, 7.703, 21.755], [4.08, 9.253, 19.843], [3.967, 5.948, 20.103], [5.479, 0.705, 21.955], [2.61, 0.54, 19.587], [8.111, 7.667, 16.619], [2.262, 2.334, 13.971], [2.444, 7.917, 15.874], [9.935, 7.525, 17.773], [0.644, 1.146, 14.185], [0.546, 6.058, 14.012], [7.587, 0.701, 12.712], [1.498, 9.236, 19.451], [0.823, 9.152, 11.31], [3.049, 5.851, 12.722], [5.239, 7.058, 12.044], [9.622, 2.515, 14.099], [8.758, 2.288, 12.36], [1.307, 6.026, 19.754], [3.878, 0.735, 18.082], [7.902, 3.951, 17.182], [9.73, 7.566, 14.587], [7.989, 0.83, 16.321], [1.357, 6.095, 15.826], [0.595, 3.895, 14.164], [6.731, 8.088, 15.14], [5.354, 8.771, 11.131], [10.34, 5.73, 12.25]]}, "structure_after_r2SCAN": {"cell_angstrom": [10.5, 10.5, 29.0], "elements": "O O O O O Si Si O Si Si Si O Si Si O O O Si O Si Si O O Si Si Si O O O O O Si O O O O O O O O Si O O O Si O O O O O O O O Si O O O Si Si O Si Si Si O Si O Si O O O O O Hf O O O Hf O Hf O O O O O O O Hf O O O Hf Hf O O O O Hf O O O O O O Hf Hf O Hf O Hf O O Hf O O Hf Hf O O Hf O Hf O Hf O Hf O Hf O O Hf O Hf O O Hf O O O O O O O Hf Hf Sn Sn O O Sn Sn O O O O Sn O O O Sn O Mg O O O Mg O", "tags": "1010110000001111001011010011000100110011101000010101110010110100101101102112222212121122122122212121111111122221112221122112111222121212212112111111111111111111111111", "positions_angstrom": [[9.216, 7.639, 10.924], [6.463, 9.793, 5.214], [7.689, 5.775, 12.23], [7.145, 3.904, 5.594], [6.358, 2.405, 12.789], [9.19, 0.928, 8.904], [5.062, 9.721, 6.052], [4.737, 3.018, 6.138], [2.286, 0.317, 6.131], [1.471, 7.931, 7.4], [6.609, 5.971, 8.487], [3.157, 4.156, 7.868], [3.444, 4.764, 11.674], [9.104, 6.05, 11.38], [1.574, 8.162, 9.047], [6.198, 10.502, 12.472], [5.326, 6.929, 8.112], [5.747, 4.28, 6.329], [2.837, 3.438, 12.29], [3.699, 2.698, 7.327], [9.794, 9.163, 11.055], [4.472, 1.34, 11.077], [3.79, 0.089, 5.495], [5.159, 1.339, 12.554], [8.681, 3.822, 6.162], [6.807, 9.943, 8.481], [9.578, 10.096, 9.757], [3.368, 8.47, 11.265], [4.597, 8.189, 5.942], [6.177, 4.528, 7.88], [0.676, 4.201, 8.506], [3.549, 1.426, 9.762], [8.748, 3.639, 7.782], [8.982, 10.395, 5.274], [9.201, 9.956, 12.37], [6.727, 6.006, 10.044], [1.889, 9.407, 6.843], [8.011, 6.479, 7.766], [9.652, 2.286, 9.688], [7.572, 0.893, 8.771], [2.161, 4.011, 9.136], [4.516, 2.015, 8.546], [1.897, 4.515, 18.096], [9.978, 0.842, 7.491], [9.97, 1.032, 5.875], [5.452, 10.163, 7.591], [8.366, 7.775, 5.451], [2.325, 2.512, 9.78], [2.732, 6.909, 7.148], [1.265, 9.639, 15.952], [0.962, 0.732, 5.267], [4.563, 8.673, 13.622], [2.816, 10.45, 9.67], [2.169, 9.072, 10.262], [9.45, 2.54, 5.515], [2.49, 1.681, 7.005], [4.008, 1.274, 13.678], [7.912, 9.303, 5.792], [3.643, 7.62, 12.695], [6.55, 9.175, 9.819], [9.066, 6.73, 6.506], [6.197, 5.851, 11.543], [4.341, 6.862, 6.803], [4.889, 5.607, 5.898], [5.327, 8.309, 15.03], [9.337, 5.275, 5.824], [9.69, 3.807, 9.089], [5.078, 4.668, 11.6], [0.046, 7.358, 6.836], [2.69, 5.06, 10.26], [9.252, 4.972, 10.141], [7.828, 9.237, 7.426], [9.893, 9.853, 22.174], [9.926, 4.749, 17.885], [8.833, 0.948, 14.38], [0.506, 1.103, 21.895], [7.225, 8.103, 23.265], [6.073, 2.853, 23.705], [4.634, 2.851, 22.185], [3.265, 9.844, 23.647], [1.369, 1.205, 18.028], [0.821, 6.353, 23.71], [4.591, 2.899, 19.985], [6.074, 6.356, 23.705], [9.006, 3.105, 15.784], [9.803, 2.769, 20.069], [7.226, 4.604, 23.27], [3.264, 6.348, 23.658], [9.194, 9.855, 16.259], [0.507, 4.601, 21.898], [9.891, 2.853, 22.177], [2.872, 7.938, 19.698], [3.228, 1.101, 21.7], [5.754, 4.601, 21.889], [3.265, 2.844, 23.664], [3.602, 3.784, 15.258], [9.892, 6.353, 22.173], [7.644, 6.112, 16.56], [0.822, 2.85, 23.714], [6.353, 0.987, 16.835], [7.511, 3.168, 18.619], [2.696, 7.512, 17.703], [6.475, 0.86, 19.312], [5.633, 2.535, 18.14], [0.818, 6.285, 17.869], [2.003, 2.788, 19.902], [10.271, 9.84, 14.568], [5.755, 8.099, 21.879], [4.636, 6.349, 22.184], [3.231, 8.089, 21.699], [8.512, 2.857, 23.642], [4.872, 4.904, 16.095], [4.702, 6.802, 15.351], [2.267, 7.92, 13.768], [1.974, 8.098, 23.284], [1.972, 4.598, 23.29], [8.481, 4.603, 21.686], [6.356, 3.662, 16.285], [5.535, 10.072, 18.038], [8.481, 1.107, 21.685], [7.222, 1.104, 23.268], [4.567, 4.415, 17.948], [10.575, 10.051, 18.068], [8.513, 9.854, 23.635], [3.305, 4.476, 19.598], [9.415, 1.361, 17.843], [8.392, 1.352, 19.622], [3.229, 4.591, 21.706], [0.823, 9.851, 23.712], [4.638, 9.849, 22.176], [4.466, 9.165, 16.179], [1.974, 1.099, 23.286], [6.948, 8.691, 17.933], [0.509, 8.104, 21.89], [0.534, 2.974, 18.541], [6.074, 9.853, 23.698], [8.513, 6.357, 23.637], [9.538, 10.157, 19.776], [8.484, 8.101, 21.683], [4.269, 9.67, 19.752], [4.132, 6.329, 20.013], [5.752, 1.103, 21.883], [2.819, 0.906, 19.518], [8.186, 8.019, 16.643], [2.602, 2.642, 14.052], [2.63, 8.213, 15.854], [10.02, 7.883, 17.7], [0.971, 1.478, 14.229], [0.813, 6.35, 13.943], [7.923, 1.12, 12.604], [1.692, 9.64, 19.353], [0.918, 9.18, 11.305], [3.078, 6.048, 12.632], [5.331, 7.139, 12.021], [9.972, 2.866, 14.09], [9.159, 2.667, 12.33], [1.329, 6.625, 19.735], [4.074, 1.158, 18.004], [8.148, 4.318, 17.101], [10.013, 7.907, 14.358], [8.19, 1.192, 16.238], [1.462, 6.48, 15.822], [0.933, 4.221, 14.275], [6.895, 8.476, 15.084], [5.587, 9.003, 11.377], [10.364, 5.758, 12.347]]}, "run_times": ["melt and quench of 2 cells with the learned potential PET-MAD, 64 runs (166 atoms): 2,126 to 6,181 s each on 4 vCPUs (AMD EPYC, Intel Xeon).", "r²SCAN relaxation, 127 runs (166 atoms): 137 to 1,280 s each on 16 vCPUs (AMD EPYC, Intel Xeon).", "HSE06 single point, 4 runs (166 atoms): 487 to 764 s each on 16 vCPUs (AMD EPYC, Intel Xeon)."]}